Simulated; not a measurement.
{"formula": "C8H12N2O8Zn", "space_group": "P2_1/c", "property": "refractive index and optical absorption", "method": {"name": "r²SCAN+rVV10 by independent particles, moved to HSE06's gap, without excitons, local fields, phonons or spin–orbit coupling", "program": "dft", "known_error": "In our tests on 54 crystals with direct gaps over 1.2 eV, it missed the refractive index measured below the gap by 3% on average, while Abbe numbers were about a quarter too high, and absorption near the edge was often only half the measured."}, "notes": ["Local fields would lower the index and the absorption most for light polarised perpendicular to its chains.", "The onsets share the error of HSE06's gap. In our tests on 150 semiconductors to which it gave 1 to 4 eV, HSE06 missed the measured gap by 0.3 eV on average, and was up to about 1 eV too narrow in ionic ones.", "Coordinates of k are in the reciprocal axes of the conventional cell.", "The remaining notes are on the crystal's structure and ground state.", "The gap in r²SCAN+rVV10 is typically 20 to 30% too narrow, by our tests."], "structure": {"cell": {"a": 7.082, "b": 11.042, "c": 10.085, "beta": 134.88}, "sites": [["N", "4e", 0.3166, 0.003, 0.0114], ["H", "4e", 0.1271, 0.1451, 0.2611], ["H", "4e", 0.1448, 0.7095, 0.6802], ["H", "4e", 0.2636, 0.6073, 0.8275], ["H", "4e", 0.2869, 0.1872, 0.9604], ["H", "4e", 0.3781, 0.1289, 0.2952], ["H", "4e", 0.3807, 0.6818, 0.5615], ["Zn", "2a", 0, 0, 0], ["C", "4e", 0.0069, 0.072, 0.4377], ["C", "4e", 0.1309, 0.5482, 0.005], ["C", "4e", 0.3815, 0.1034, 0.977], ["C", "4e", 0.4351, 0.6004, 0.5349], ["O", "4e", 0.0145, 0.159, 0.362], ["O", "4e", 0.1843, 0.1413, 0.1957], ["O", "4e", 0.2265, 0.6282, 0.7161], ["O", "4e", 0.2882, 0.6066, 0.0109]], "relaxed_in": "r²SCAN+rVV10", "starting_structure": "a measured one from the Crystallography Open Database"}, "values": {"refractive_index_at_long_wavelengths": 1.73, "electronic_permittivity": 3.0, "refractive_index_at_589_nm": 1.78, "refractive_index_at_589_nm_by_polarisation": {"nearly perpendicular to the ab plane": 1.56, "along b": 1.86, "at 9° from a": 1.89}, "birefringence_at_long_wavelengths": 0.298, "birefringence_at_589_nm": 0.332, "abbe_number": 21, "onset_of_direct_absorption_at_1_per_μm_eV": 3.15, "onset_above_band_gap_eV": 0.05, "onset_of_direct_absorption_at_10_per_μm_eV": 4.45, "direct_absorption_at_589_nm_per_μm": 0, "efficiency_of_an_ideal_solar_cell_0.5_μm_thick_by_direct_absorption_percent": 1.4}, "ground_state": {"method": "r²SCAN+rVV10", "program": "dft", "energy_above_hull_meV_per_atom": 201, "magnetic_order": "none"}, "notes_on_the_results": {"notes": ["Every transition is moved up by 1.14 eV, which makes the least direct gap 3.11 eV, as in HSE06. That is also its band gap, to within 0.02 eV.", "The transition across r²SCAN+rVV10's least direct gap, at the zone-boundary point k = (0.5, 0, −1), is forbidden or nearly so: its Kane energy 2|p|²/m is under 0.01 eV. The first transition at that point whose mean Kane energy is 1 eV or more lies 1.90 eV higher.", "Some polarisation reaches 1 per μm at 3.12 eV, and each has done so by 3.55 eV. But they don't all reach it at once until 4.31 eV.", "Up to 10 eV, the mean ε₂, smoothed, has 5 peaks, of which the lowest in energy and the most prominent are 0.69 at 4.5 eV, 6.6 at 5.2 eV, 2.0 at 6.5 eV and 2.5 at 8.3 eV.", "Sunlight (AM1.5G) offers 1.3 mA/cm² above the band gap of 3.10 eV, of which a film 500 nm thick on a mirror, with no reflection at its front, absorbs 0.5. With only the radiative loss of a perfect absorber with that gap, a film's efficiency would be 1.4%.", "The remaining notes are on the crystal's structure and ground state.", "Its volume ends 5% smaller than in the measured structure from which it began. The calculation leaves out thermal and zero-point expansion."]}, "run_times": {"this_property": ["HSE06 single point with band energies (62 atoms, 18 k-points, bands at 8 k-points): 55 s on 32 vCPUs (AMD EPYC).", "r²SCAN+rVV10 single point with independent-particle optics, 2 runs (62 atoms, 36 k-points): 31 s (1 k-point for the optics, 79 empty bands) and 9.8 min (142 empty bands) on 16 vCPUs (AMD EPYC).", "Together these used 3.2 vCPU-hours."]}}